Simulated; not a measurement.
{"formula": "Co2Sb3", "space_group": "R-3c", "property": "Bader charges", "method": {"name": "r²SCAN, with Bader's analysis of the density", "program": "our DFT code", "known_error": "In our tests on over 100 crystals, our DFT code's and VASP's mean charges of an element differed by 0.01 e in the median, and by about 0.3 e at most, in perchlorates, where our DFT code's match a calculation with all the electrons."}, "notes": ["A Bader charge is not an oxidation state: in a salt it's usually smaller, and in an alloy it also counts how the atoms share the space.", "Our own script averages the atoms' charges, and gives any maximum of the density on a bond between two like atoms of a non-metal or metalloid to those atoms.", "Electrons between the atoms, as in an electride, count as an atom's unless the density has a maximum there.", "The values leave out spin–orbit coupling.", "The remaining notes are on the crystal's structure and ground state.", "r²SCAN puts the magnetic metals Cr, Fe and Co too low in energy beside many of their compounds, so one that has been made can seem unstable, most of all where that element is among its competing phases."], "caution": "The crystal's structure or ground state is in some doubt; see the notes after the results.", "structure": {"cell": {"a": 6.489, "c": 15.726}, "sites": [["Co", "12c", 0, 0, 0.1662], ["Sb", "18e", 0.3395, 0, 0.25]], "relaxed_in": "r²SCAN", "starting_structure": "a calculated one from the Open Quantum Materials Database"}, "values": {"mean_charges_e": {"Co": -0.23, "Sb": 0.15}, "mean_basin_volumes_Å3": {"Co": 13.0, "Sb": 23.2}}, "ground_state": {"method": "r²SCAN", "program": "our DFT code", "energy_above_hull_meV_per_atom": 97, "magnetic_order": "ferromagnetic"}, "notes_on_the_results": {"notes": ["The remaining notes are on the crystal's structure and ground state.", "DFT often gives a metal weak moments that the real one lacks, so this one's may not be real."]}, "run_times": {"this_property": ["Our DFT code, r²SCAN single point with Bader charges (10 atoms, 8×8×8 k-mesh, spin-polarised): 33 s on 16 vCPUs (AMD EPYC)."]}}